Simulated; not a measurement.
{"material": "amorphous Co₈₂C₇B₆P₅", "nominal_atomic_percent": {"B": 6.0, "C": 7.0, "Co": 82.0, "P": 5.0}, "how_its_cells_were_made": "The learned potential PET-OMat-S 1.0 cooled 4 melts of about 100 atoms (starting temperature 2400 to 2600 K) at 66 to 73 K/ps, with its pressure corrected to DFT's, to 45% of their starting temperature, and then to 300 K in a few ps. VASP, in r²SCAN at one k-point, with collinear spin from a ferromagnetic start, then relaxed each glass's atoms and volume at 0 K. So fast a quench leaves more disorder than a real glass has, and the composition may really crystallise or unmix.", "cell": "Number 2 of 4. One cell's values scatter about the glass's.", "atoms_in_the_cell": {"B": 6, "C": 7, "Co": 83, "P": 5}, "structure": {"method": "A learned potential's quench, relaxed in r²SCAN by VASP.", "cubic_cell_side_angstrom": 10.102, "positions_angstrom": {"B": [[4.96, 2.48, 2.9], [0.74, 9.88, 2.87], [5.91, 4.16, 4.86], [8.02, 10.1, 1.63], [9.82, 7.8, 6.23], [6.16, 1.32, 8.3]], "C": [[7.03, 7.55, 3.12], [2.01, 3.08, 4.53], [2.69, 5.47, 0.09], [5.13, 5.55, 1.64], [6.11, 8.42, 9.89], [1.91, 2.6, 8.52], [4.88, 7.52, 6.24]], "Co": [[5.43, 4.94, 8.2], [8.02, 8.69, 0.16], [8.03, 5.81, 2.62], [4.62, 1.15, 1.41], [2.03, 2.89, 6.51], [3.52, 6.34, 7.19], [1.27, 1.25, 4.29], [0.33, 9.52, 8.62], [2.28, 9.06, 4.16], [5.35, 2.19, 4.86], [8.63, 1.87, 1.01], [1.12, 9.58, 6.33], [5.7, 5.87, 5.88], [5.73, 6.08, 3.37], [4.44, 3.77, 1.37], [2.1, 4.91, 5.13], [7.66, 2.76, 8.99], [7.71, 2.51, 4.66], [9.94, 8.91, 4.46], [1.09, 7.34, 7.83], [2.2, 9.82, 0.05], [3.22, 5.84, 1.9], [6.78, 1.38, 2.75], [6.27, 7.1, 1.25], [2.64, 0.26, 2.22], [0.77, 2.01, 2.02], [6.36, 9.18, 2.38], [10.02, 9.96, 1.02], [7.88, 4.84, 4.91], [3.95, 8.13, 2.7], [3.23, 0.9, 5.49], [0.19, 7.8, 0.08], [3.71, 6.72, 4.64], [8.98, 3.54, 2.86], [6.51, 3.84, 2.96], [2.99, 2.44, 3.0], [6.7, 7.95, 6.66], [4.63, 0.2, 3.66], [5.39, 0.05, 6.43], [6.62, 4.81, 0.44], [2.6, 7.4, 9.83], [1.31, 4.21, 2.98], [4.51, 8.89, 0.62], [5.22, 2.82, 9.32], [4.36, 2.1, 7.22], [9.74, 5.72, 6.48], [9.38, 1.11, 5.41], [2.99, 4.19, 8.67], [9.92, 5.89, 4.12], [4.75, 8.09, 8.31], [6.48, 3.53, 6.76], [0.04, 3.44, 4.91], [8.69, 9.4, 6.69], [8.85, 7.55, 8.13], [4.12, 4.14, 6.25], [0.37, 3.73, 8.31], [3.02, 2.02, 0.02], [3.49, 8.72, 6.14], [8.04, 7.37, 4.79], [7.45, 1.33, 6.82], [5.65, 8.21, 4.52], [8.59, 0.64, 9.02], [4.15, 4.34, 3.85], [1.88, 3.87, 0.81], [9.53, 4.01, 0.55], [4.52, 6.1, 9.94], [1.5, 7.22, 5.52], [6.78, 9.44, 8.34], [2.37, 0.9, 7.9], [0.31, 6.04, 1.78], [0.84, 5.64, 9.54], [4.47, 0.35, 8.94], [6.54, 0.62, 0.26], [9.09, 0.79, 3.16], [6.74, 6.83, 8.97], [0.65, 1.75, 9.79], [8.55, 6.32, 0.39], [8.83, 8.21, 2.44], [0.04, 1.51, 7.47], [8.38, 4.93, 8.63], [1.56, 8.21, 1.93], [8.8, 3.34, 6.77], [7.21, 10.07, 4.75]], "P": [[1.63, 5.23, 7.22], [1.86, 6.59, 3.43], [6.58, 2.73, 0.99], [2.66, 8.83, 8.16], [7.59, 5.93, 6.88]]}}, "density": {"method": "The volume that VASP's r²SCAN gave after the learned potential's quench.", "known_error": "Against 31 measured amorphous metals it was 3% high on average, and its root-mean-square error in a change was 9%.", "g_per_cm3": 8.37}}